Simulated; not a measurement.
{"property": "adsorption energy", "adsorbate": "AlCl3", "adsorbate_name": "aluminium trichloride", "adsorbate_formula": "AlCl3", "surface": "bare hexagonal La₂O₃(0001)", "series": ["Adsorption of the methylaluminium chlorides on bare hexagonal La₂O₃(0001), changing the number of Cl", "Adsorption of compounds of Al on bare hexagonal La₂O₃(0001), changing the ligands", "Adsorption of AlCl3 on bare oxides, changing the oxide", "Adsorption of AlCl3 on hexagonal La₂O₃(0001), changing how the surface is ended"], "definition": "The energy of the slab with one adsorbate, less those of the relaxed clean slab and the free adsorbate, so that a negative one means binding. It has no zero-point, thermal or spin–orbit term.", "method": "Plane-wave PAW DFT, with a dipole correction and Gaussian smearing of 0.01 eV, extrapolated to none. r²SCAN+rVV10 relaxed the slabs at a cutoff of 570 eV with the Γ point. rev-vdW-DF2, RPBE-D3, HSE06-D3 and ωB97M-V are self-consistent single points on those structures, at 510 eV (570 for ωB97M-V). D3 is the dftd3 library's, with zero damping for RPBE and Becke–Johnson damping for HSE06. The free adsorbate is in a box, at Γ. The DFT code's cutoffs are the middle of a smooth edge, and its single points have its search for lower electronic states. The slab's runs have no spin, and that with the adsorbate was tested for a magnetic state.", "slab": "The slab was cut from the bulk crystal, with 2 layers of five planes, of which the lowest is held. Its back is bare and relaxed. Its cell has 54 O and 36 La, and one adsorbate on one side, which is 0.83 per nm².", "search": "The learned potential PET-MAD with D3 and another learned potential proposed poses from 208 starts and 48 further moves. DFT took a few steps in 7 trials, and went on to relax 2. The search was for the whole molecule, and didn't look for its reactions, whose products may lie much lower. Starts were put in contact, so a barrier may lie between the gas and a structure here.", "known_errors": "Against 25 measured energies of small molecules on bare MgO, TiO₂ and ZnO, r²SCAN+rVV10 passed our check. It missed them by 0.12 eV on average (20% of their mean), always binding too strongly, and changes between like cases by 0.08 eV (23%). The other methods' errors in the energies were 9% in rev-vdW-DF2, 17% in RPBE-D3, 24% in HSE06-D3 and 19% in ωB97M-V. None of those adsorbates had Al or Cl, so this case counts as unchecked. In 76 adsorptions of molecules on silicon and, less often, its oxide and nitride, mostly weak ones, the mean differences from our values corrected to CCSD(T) were 8% (0.05 eV) for r²SCAN+rVV10, 10% for rev-vdW-DF2, 12% for ωB97M-V, 15% for RPBE-D3 and 17% for HSE06-D3. In 70 random cases, two searches that were at least as thorough as this one differed by over 0.05 eV in five (by up to 1.2 eV, or about 50%), and in a sixth only one of them found a minimum with the molecule whole. So a lower structure is missed in a few per cent or more. In 25 cases, 1.3 to 2 times the area moved the energy by 0.02 eV on average (1%), and 0.19 at most. In 27 cases on nine crystalline faces, a slab half as thick again moved it by 0.01 eV on average (1%) and 0.08 at most, but on rutile TiO₂(110) the thickness moved it by up to 0.3 eV (12%).", "notes": ["The energies count from a single molecule, but its vapour can be largely dimers or larger clusters, from which it would bind less strongly."], "adsorption_energy_eV": {"r²SCAN+rVV10": -3.59, "rev-vdW-DF2": -3.17, "RPBE-D3": -2.92, "HSE06-D3": -3.94, "ωB97M-V": -3.63}, "agreement": "The 5 functionals agree on the sign. They span 1.02 eV, or 28% of r²SCAN+rVV10's value.", "the_same_from_half_of_Al2Cl6_eV": {"r²SCAN+rVV10": -2.87, "rev-vdW-DF2": -2.54, "RPBE-D3": -2.35, "HSE06-D3": -3.23, "ωB97M-V": -2.95}, "log10_of_the_desorption_rate_per_s": {"about": "Only an estimate, which takes the binding energy for the barrier. Its prefactor of 1e16 per second is assumed, and could be off by two or three powers of ten. Each 0.1 eV of error in the energy is about another, and r²SCAN+rVV10 mostly binds too strongly, so the true rate is probably higher, and may lie outside the range. A reaction may come first.", "150 °C": {"r²SCAN+rVV10": -27, "range_over_the_functionals": [-31, -19]}, "300 °C": {"r²SCAN+rVV10": -16, "range_over_the_functionals": [-19, -10]}}, "in_r²SCAN+rVV10": {"geometry": {"about": "A bond here is a distance within 0.4 Å of the sum of two covalent radii, or 0.3 Å with H.", "binding": "Its Al is bonded to 1 O of the surface; 3 of its Cl are each bonded to 1 La of the surface.", "bonds_to_the_surface": {"adsorbate Al (which had bonds to 3 Cl) to surface O (which had bonds to 3 La)": {"ang": [1.74], "bond_index_ICOBI": [0.61]}, "adsorbate Cl (which had bonds to 1 Al) to surface La (which had bonds to 6 O)": {"ang": [3.18, 3.18, 3.18], "bond_index_ICOBI": [0.23, 0.23, 0.23]}}, "height_of_its_lowest_Al_over_the_outermost_O_ang": 2.04, "its_most_changed_bonds_free_and_adsorbed_ang": {"Al–Cl": [[2.066, 2.15], [2.066, 2.149], [2.066, 2.149]]}, "angles_free_and_adsorbed_deg": {"at its bonded Al": [[120.0, 120.0, 120.0], [113.2, 113.2, 113.2]]}, "largest_move_in_the_slab_but_for_H_ang": {"O": 0.27}, "shortest_distance_to_its_periodic_images_ang": 8.2}, "parts_of_the_energy_eV": {"straining_the_slab": 0.51, "straining_the_adsorbate": 0.65, "joining_the_two_in_those_shapes": -4.75}, "rVV10's_term_within_the_whole_eV": -0.38, "bader_charges_e": {"net_on_the_adsorbate's_atoms": 0.0, "at_its_closest_bonds_before_and_after": {"adsorbate Al (which had bonds to 3 Cl)": [2.44, 2.5], "surface O (which had bonds to 3 La)": [-1.38, -1.57], "adsorbate Cl (which had bonds to 1 Al)": [-0.81, -0.83], "surface La (which had bonds to 6 O)": [2.09, 2.1]}}, "dipole_of_the_free_adsorbate_debye": 0.0, "shift_of_the_vacuum_level_on_adsorption_eV": 0.96, "vibrations": {"about": "Harmonic and unscaled. The slab is fixed but for atoms bonded to the adsorbate (unless 6.5 or more times as heavy as their partner), so some modes are partly the slab's. The zero-point change is with all of it fixed. The adsorbed list has only modes with over 12% of their kinetic energy on the adsorbate, so it may lack the Al–O stretching against the surface, in which mostly the slab's lighter atom moves. Modes against the surface are rough, and those under 100 cm⁻¹ aren't listed.", "free_per_cm": [626, 624, 385, 200, 146, 145], "adsorbed_per_cm": [757, 514, 514, 401, 241, 171, 158, 158, 151, 128, 128, 108, 108, 104, 104], "change_of_zero_point_energy_on_adsorption_eV": 0.04}, "structure": {"about": "In Å, from the slab's nearest atom, with z along the outward normal.", "cell_ang": [[11.786, 0.0, 0.0], [-5.893, 10.207, 0.0], [0.0, 0.0, 31.0]], "adsorbate": ["Al 0.00 0.00 1.74", "Cl -1.80 -1.03 2.31", "Cl 0.00 2.07 2.31", "Cl 1.79 -1.04 2.31"], "nearest_atoms_of_the_slab": ["O 0.00 0.00 0.00", "La 2.03 -1.18 -0.86", "La 0.00 2.35 -0.86", "La -2.03 -1.17 -0.86", "O 1.97 -3.43 -0.37", "O 1.99 3.43 -0.37", "O -3.96 0.01 -0.36", "O 3.96 0.01 -0.37", "O -1.99 3.42 -0.37", "O -1.97 -3.43 -0.37"]}}, "orbital_levels_from_the_vacuum_eV": {"about": "A thin slab's edges differ from a thick crystal's, and may be those of either face. An empty level within 1.2 eV of the vacuum is left out.", "r²SCAN+rVV10": {"clean_slab_over_the_whole_zone": {"highest_filled": -5.74, "lowest_empty": -1.34}, "free_adsorbate": {"highest_filled": -8.32, "lowest_empty": -1.8}, "clean_slab_on_the_mesh": {"highest_filled": -5.81, "lowest_empty": -1.34}, "with_the_adsorbate_on_the_mesh": {"highest_filled": -6.75, "lowest_empty": -2.3, "shares_of_those_on_the_adsorbate": [0.0, 0.0]}}, "HSE06": {"clean_slab_over_the_whole_zone": {"highest_filled": -6.36}, "free_adsorbate": {"highest_filled": -9.01, "lowest_empty": -1.85}, "clean_slab_on_the_mesh": {"highest_filled": -6.44}, "with_the_adsorbate_on_the_mesh": {"highest_filled": -7.41, "lowest_empty": -1.99, "shares_of_those_on_the_adsorbate": [0.01, 0.0]}}}, "runs_below": "They are those on the slab with its adsorbate, and any that ran out of memory. The references' had like inputs, and are left out with their warnings. The first steps were stopped after six on purpose, which the DFT code can call a failure.", "run_times": ["relaxations with a learned potential, and not DFT (94 atoms): 25 s on one shared H100.", "search for poses with the learned potential PET-MAD-S 1.6.0 and D3 (94 atoms): 696 s on 16 vCPUs (Intel Xeon).", "r²SCAN+rVV10 first steps from several poses in the DFT code, 2 runs (94 atoms): 310 to 352 s each on 8 vCPUs (AMD EPYC).", "r²SCAN+rVV10 relaxation (94 atoms): 117 s on 8 vCPUs (AMD EPYC).", "r²SCAN+rVV10 forces at displaced structures, for vibrations, in the DFT code (94 atoms): 1,755 s on 8 vCPUs (AMD EPYC).", "r²SCAN+rVV10 single point (94 atoms): 241 s on 8 vCPUs (AMD EPYC).", "rev-vdW-DF2 and RPBE single points (94 atoms): 44 s on 8 vCPUs (AMD EPYC).", "HSE06 single point (94 atoms): 13 s on one H200.", "ωB97M-V single point (94 atoms): 24 s on one H200."]}